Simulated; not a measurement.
{"formula": "Y4GaGeN", "space_group": "Cmcm", "property": "orbital make-up of the electronic states", "method": {"name": "r²SCAN, with Löwdin's projections of the states", "program": "our DFT code", "known_error": "In our tests on 61 crystals, our DFT code and VASP agreed within 0.05 eV on a centre and 1 point on a share nine times in ten, but another choice of orbitals often changes a share by 10 to 60% of itself, and typically moves a centre by 0.1 eV, or by 0.3 for an early metal's d and 0.7 for a metal's p."}, "notes": ["Our DFT code projects the states on free atoms' orbitals, made orthogonal by Löwdin's method, and our own script averages over energy, so counts and shares are approximate.", "A shell's centre is the mean energy of the middle 80% of its filled states, over all its element's atoms, and its marks are the means around their 10% and 90% points. Its count includes its share of the bonds, so a formally empty shell has one too.", "What a shell has below the lowest energy that is counted, as in the 2s bands of N, O and F, is left out, so its count can be short.", "Energies are from the Fermi level, and states are counted down to −12 eV, or −17 for Ga 4s and Ge 4s. A shell may have gaps between its marks, so its centre is a mean and needn't be a level. Weight in a distant band can pull a mark far out, and the centre too.", "Densities of states are of both spins, and are converged to about 5%, except beside narrow peaks and in dips. Those at the Fermi level are averaged over about 0.1 eV, so beside a steep edge they take in its tail.", "The rest of the states lies in shells that aren't named, such as most elements' outer s, or in no orbital, as between the atoms. Most metals' empty p shells aren't projected on, so their neighbours' counts and shares take in part of that weight.", "The d shell of Y is wide enough to take in part of the neighbours' states, so its weight in the filled states and at the Fermi level can be too high."], "caution": "The crystal's structure or ground state is in some doubt; see the notes after the results.", "structure": {"cell": {"a": 6.491, "b": 15.372, "c": 6.49}, "sites": [["Y", "4c", 0, 0.0813, 0.25], ["Y", "4c", 0, 0.4198, 0.25], ["Y", "8d", 0.25, 0.25, 0], ["Ga", "4c", 0, 0.6133, 0.25], ["Ge", "4c", 0, 0.8876, 0.25], ["N", "4c", 0, 0.248, 0.25]], "relaxed_in": "r²SCAN", "starting_structure": "a calculated one from the Alexandria database"}, "values": {"filled_shells": {"Y 4d": {"electrons_per_atom": 1.8, "centre_eV": -2.48, "lower_mark_eV": -5.9, "upper_mark_eV": -0.8}, "Ga 4s": {"electrons_per_atom": 1.2, "centre_eV": -6.24, "lower_mark_eV": -6.5, "upper_mark_eV": -4.7}, "Ga 4p": {"electrons_per_atom": 2.7, "centre_eV": -1.44, "lower_mark_eV": -2.9, "upper_mark_eV": -0.6}, "Ge 4s": {"electrons_per_atom": 1.4, "centre_eV": -8.45, "lower_mark_eV": -8.7, "upper_mark_eV": -7.3}, "Ge 4p": {"electrons_per_atom": 3.3, "centre_eV": -2.16, "lower_mark_eV": -3.2, "upper_mark_eV": -1.2}, "N 2p": {"electrons_per_atom": 4.1, "centre_eV": -3.97, "lower_mark_eV": -4.9, "upper_mark_eV": -2.7}}, "states_at_the_fermi_level_per_eV_per_atom": 0.12, "mean_states_per_eV_per_atom_in_ranges_from_the_fermi_level": {"−1.5 to 0 eV": 0.49, "−0.3 to 0 eV": 0.099, "0 to 0.3 eV": 0.37, "0 to 1.5 eV": 0.64}, "shares_at_the_fermi_level_percent": {"Y 4d": 75, "Ga 4p": 13, "Ge 4p": 4, "N 2p": 1, "Ga 4s": 1, "Ge 4s": 1, "the rest": 5}, "states_at_the_fermi_level_per_eV_per_atom_of_its_element": {"Y 4d": 0.15, "Ga 4s": 0.006, "Ga 4p": 0.11, "Ge 4s": 0.004, "Ge 4p": 0.035, "N 2p": 0.011}}, "ground_state": {"method": "r²SCAN", "program": "our DFT code", "energy_above_hull_meV_per_atom": 69, "magnetic_order": "none"}, "notes_on_the_results": {"notes": ["Within 1.5 eV of the Fermi level the density of states, per eV and atom and averaged over about 0.1 eV, is highest (1.16) at −1.45 eV. It stays above half of that from −1.68 to −1.07 eV, which reaches beyond those 1.5 eV. Within 1.5 eV of the Fermi level it is lowest (0.081) at −0.10 eV.", "The remaining notes are on the crystal's structure and ground state.", "The ground state's bands, in r²SCAN, touch or overlap only slightly, and that functional can close a real gap."]}, "run_times": {"this_property": ["Our DFT code, r²SCAN single point with density of states (14 atoms, 6×6×6 k-mesh, 1,210-point k-mesh for the density of states): 45 s on 16 vCPUs (AMD EPYC)."]}}